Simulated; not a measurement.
{"material": "amorphous C₉₅H₅ at 3.152 g/cm³", "family": "covalent amorphous films", "design": {"base": "C", "second": "H", "second_percent": 5, "third": null, "third_percent": 0, "fourth": null, "fourth_percent": 0, "packing": 93}, "nominal_atomic_percent": {"C": 95.0, "H": 5.0}, "method": "One cell of this glass, which learned potentials quenched from the melt and DFT then relaxed. One cell's values scatter about the glass's. Springs hindered gas molecules from forming while it was hot, and where there is Si they also hinder any O from bonding to C or H. The density is an input. So fast a quench leaves far more dangling bonds than a real film has, and the composition may really crystallise or unmix. VASP then calculated the cells in r²SCAN+rVV10 at one k-point, without spin. A cell counts as relaxed if no force is over 0.15 eV/Å. A learned potential proposes how the ions follow a strain or a field, and directions in which it slides are pinned. That can leave one cell's modulus a fifth too high. The moduli are Voigt's averages, an upper bound. Neighbours are counted within 0.4 Å of the sum of their covalent radii but not across four-membered rings, and their means are over the atoms other than hydrogen. The mean bond length averages each kind of bond's median, and leaves out bonds to hydrogen. The formation energy is from the elements' crystals and molecules, whose runs had their own cutoff and k-meshes, with no correction. The electrons' responses are plain r²SCAN's. The spectrum is of independent electrons on a finer mesh, with the empty bands raised by HSE06's shift. The index is at 633 nm, from ε∞ in a finite field, with that spectrum's dispersion. A defect's absorption can pull a cell's index below √ε∞.", "check_against_measurements": {"summary": "Against measurements on deposited films, at their measured densities, this method's mean error, and its root-mean-square error in a change, were: Young's modulus 15% high and 31% (9 cases, and 4 with no value); index 31% high and 76% (10 cases, and 7 with no value); dielectric constant κ 4% low and 23% (13 cases, and 1 with no value). Over amorphous materials of all sorts, they were 1% high and 2% for 50 bond lengths, and 1% high and 13% for 53 coordination numbers. The index did no better than predicting no change. No formation energy or thermal conductivity was compared.", "properties": {"Young's modulus": {"bar": "missed, with an error in a change of 31%, against a bar of 22% and 143% for predicting no change", "least_change_taken_as_resolved": "37%"}, "dielectric constant κ": {"bar": "missed, with an error in a change of 23%, against a bar of 15% and 40% for predicting no change", "least_change_taken_as_resolved": "27%"}, "mean bond length": {"bar": "missed, with an error in a change of 2.7% among films, against a bar of 2% and 22% for predicting no change", "least_change_taken_as_resolved": "4%"}, "mean coordination number": {"bar": "missed, with an error in a change of 13% (15% among films), against a bar of 10% and 69% for predicting no change", "least_change_taken_as_resolved": "17%"}}, "failed": {"refractive index": "an error in a change of 76%, against a bar of 3.5% and 18% for predicting no change"}}, "atoms_in_the_cell": {"C": 98, "H": 4}, "density_g_per_cm3": 3.152, "youngs_modulus_gpa": 745.347, "mean_coordination": 3.673, "mean_bond_length_angstrom": 1.511, "formation_energy_ev_per_atom": 0.571, "pressure_gpa": 16.636, "bulk_modulus_gpa": 376.91, "shear_modulus_gpa": 318.412, "hse06_gap_between_levels_at_gamma_ev": 0.439, "failures": ["It gave no response to a field. Its gap in r²SCAN is under 0.25 eV, which is too narrow for a finite field."], "structure_from_the_learned_potential": {"cubic_cell_side_angstrom": 8.537, "positions_angstrom": {"C": [[8.153, 5.237, 0.224], [8.469, 1.49, 3.352], [5.189, 7.406, 0.442], [5.28, 2.12, 8.395], [7.885, 1.855, 7.089], [2.49, 2.82, 3.528], [7.692, 7.438, 0.857], [3.465, 5.229, 4.031], [8.242, 2.089, 5.796], [6.098, 4.062, 3.346], [1.487, 0.597, 0.039], [4.593, 1.529, 2.134], [6.184, 5.285, 6.555], [1.292, 4.563, 5.76], [4.269, 4.424, 0.978], [3.272, 7.83, 1.914], [3.723, 2.323, 8.235], [8.498, 4.74, 1.559], [7.311, 0.626, 7.669], [0.854, 7.88, 2.588], [5.774, 4.311, 0.682], [5.985, 2.905, 5.614], [0.997, 7.091, 6.137], [6.291, 6.527, 4.241], [1.864, 7.239, 1.702], [7.553, 5.694, 6.236], [2.981, 1.014, 0.19], [4.332, 8.1, 4.166], [7.813, 8.507, 5.333], [5.566, 1.362, 6.088], [5.798, 0.948, 7.551], [0.14, 6.71, 8.463], [6.961, 1.343, 1.437], [0.092, 7.278, 4.883], [6.077, 3.333, 8.051], [3.951, 5.277, 6.948], [8.494, 4.105, 7.773], [2.899, 7.105, 8.195], [6.644, 5.477, 0.46], [2.296, 1.393, 2.573], [8.336, 4.437, 6.31], [8.002, 2.342, 0.856], [1.427, 4.465, 1.798], [4.9, 1.73, 3.552], [3.155, 0.26, 6.48], [3.635, 3.7, 3.928], [8.192, 7.084, 2.203], [3.876, 6.88, 0.845], [3.94, 7.365, 3.117], [8.309, 6.948, 7.057], [2.096, 5.85, 3.687], [3.906, 1.02, 4.405], [6.309, 3.531, 1.898], [5.665, 3.874, 6.685], [2.784, 6.01, 7.194], [0.886, 0.893, 2.346], [2.532, 1.298, 3.996], [3.736, 5.624, 1.666], [4.228, 3.993, 6.694], [4.368, 5.949, 3.005], [7.704, 8.174, 6.748], [5.601, 7.711, 4.626], [8.24, 5.185, 3.918], [5.634, 1.993, 1.317], [1.21, 7.561, 3.954], [7.641, 6.186, 4.798], [7.538, 3.848, 3.998], [3.405, 3.476, 0.57], [3.995, 1.372, 5.876], [2.193, 5.757, 2.13], [1.96, 3.281, 6.61], [5.119, 6.056, 6.711], [1.755, 5.864, 6.352], [5.049, 3.186, 4.114], [1.302, 3.656, 3.216], [1.141, 4.816, 4.214], [7.85, 3.404, 1.822], [0.162, 1.084, 4.822], [8.448, 3.006, 3.137], [1.539, 7.47, 0.262], [2.002, 3.77, 0.604], [3.422, 2.79, 6.73], [1.368, 3.658, 7.955], [6.415, 6.768, 0.665], [5.709, 5.572, 3.435], [6.337, 0.385, 5.046], [7.162, 1.113, 2.86], [1.987, 8.354, 5.969], [1.567, 0.404, 4.719], [8.164, 5.762, 2.569], [4.981, 8.372, 8.067], [7.673, 0.338, 0.581], [0.424, 1.124, 0.921], [7.596, 2.923, 8.056], [7.537, 3.322, 5.397], [3.546, 8.429, 7.805], [6.195, 1.087, 3.754], [3.355, 0.848, 1.675]], "H": [[5.122, 7.11, 6.593], [1.188, 0.764, 7.558], [1.407, 2.448, 6.222], [3.834, 5.548, 4.994]]}}, "structure_relaxed_by_dft": {"cubic_cell_side_angstrom": 8.537, "positions_angstrom": {"C": [[8.151, 5.232, 0.213], [8.47, 1.49, 3.357], [5.201, 7.402, 0.442], [5.27, 2.122, 8.4], [7.891, 1.866, 7.092], [2.48, 2.78, 3.482], [7.708, 7.434, 0.85], [3.454, 5.177, 4.085], [8.249, 2.098, 5.806], [6.104, 4.082, 3.336], [1.494, 0.603, 0.047], [4.594, 1.526, 2.142], [6.183, 5.303, 6.573], [1.295, 4.55, 5.765], [4.261, 4.432, 0.951], [3.27, 7.825, 1.911], [3.716, 2.319, 8.244], [8.473, 4.743, 1.557], [7.322, 0.632, 7.667], [0.868, 7.891, 2.598], [5.766, 4.315, 0.655], [5.991, 2.915, 5.599], [0.988, 7.094, 6.144], [6.298, 6.53, 4.253], [1.866, 7.235, 1.711], [7.562, 5.704, 6.244], [2.983, 1.013, 0.194], [4.333, 8.088, 4.178], [7.811, 8.499, 5.336], [5.569, 1.371, 6.087], [5.8, 0.956, 7.552], [0.149, 6.71, 8.462], [6.957, 1.342, 1.434], [0.105, 7.278, 4.887], [6.064, 3.337, 8.044], [3.941, 5.263, 6.959], [8.487, 4.103, 7.776], [2.901, 7.108, 8.195], [6.638, 5.478, 0.403], [2.304, 1.431, 2.576], [8.336, 4.434, 6.313], [7.987, 2.336, 0.862], [1.41, 4.468, 1.805], [4.897, 1.73, 3.552], [3.166, 0.266, 6.486], [3.637, 3.71, 3.947], [8.202, 7.099, 2.212], [3.874, 6.877, 0.837], [3.964, 7.36, 3.112], [8.303, 6.92, 7.047], [2.115, 5.822, 3.699], [3.905, 1.014, 4.41], [6.289, 3.527, 1.874], [5.669, 3.888, 6.674], [2.776, 6.013, 7.198], [0.893, 0.896, 2.353], [2.527, 1.306, 4.017], [3.735, 5.618, 1.663], [4.231, 3.986, 6.687], [4.414, 5.971, 2.964], [7.666, 8.156, 6.743], [5.616, 7.702, 4.625], [8.26, 5.191, 3.918], [5.64, 2.023, 1.325], [1.224, 7.564, 3.965], [7.651, 6.189, 4.802], [7.533, 3.863, 3.99], [3.391, 3.47, 0.589], [4.002, 1.381, 5.883], [2.196, 5.75, 2.14], [1.962, 3.279, 6.617], [5.09, 6.067, 6.673], [1.761, 5.867, 6.333], [5.047, 3.179, 4.124], [1.294, 3.643, 3.21], [1.149, 4.794, 4.217], [7.833, 3.409, 1.821], [0.17, 1.084, 4.829], [8.435, 3.005, 3.136], [1.54, 7.471, 0.268], [1.986, 3.767, 0.613], [3.43, 2.787, 6.741], [1.36, 3.644, 7.962], [6.425, 6.767, 0.674], [5.704, 5.559, 3.441], [6.341, 0.384, 5.051], [7.163, 1.097, 2.856], [1.991, 8.359, 5.985], [1.572, 0.408, 4.73], [8.176, 5.779, 2.568], [4.992, 8.379, 8.074], [7.683, 0.33, 0.574], [0.423, 1.118, 0.924], [7.574, 2.924, 8.056], [7.541, 3.332, 5.396], [3.553, 8.438, 7.811], [6.203, 1.071, 3.753], [3.36, 0.828, 1.679]], "H": [[5.033, 7.116, 6.539], [1.194, 0.787, 7.565], [1.423, 2.429, 6.231], [3.87, 5.577, 4.995]]}}, "run_times": ["melt and quenches on learned NEPs in LAMMPS, and an anneal on PET-MAD-S 1.6, 6 runs (101 to 106 atoms): 7,934 to 8,617 s each on 4 vCPUs (AMD EPYC).", "r²SCAN+rVV10 relaxation in VASP, 5 runs (101 to 106 atoms): 252 to 385 s each on 16 vCPUs (AMD EPYC, Intel Xeon).", "a step, with no result, 3 runs: 33 to 2,043 s each on 16 vCPUs (AMD EPYC, Intel Xeon).", "r²SCAN+rVV10 elastic constants in VASP, 5 runs (101 to 106 atoms): 285 to 948 s each on 16 vCPUs (AMD EPYC, Intel Xeon).", "HSE06 levels in VASP, 3 runs (101 to 106 atoms): 40 to 535 s each on 16 vCPUs (AMD EPYC, Intel Xeon).", "r²SCAN optical spectrum in VASP, 3 runs (101 to 106 atoms): 401 to 555 s each on 16 vCPUs (AMD EPYC)."]}